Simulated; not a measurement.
{"formula": "FeTa2S6", "space_group": "C2/m", "property": "plasma frequency and Fermi velocity", "method": {"name": "r²SCAN+rVV10", "program": "The DFT code and BoltzTraP2 26.3.1", "known_error": "In our tests on 28 metals, its plasma frequencies missed the measured ones by 13% in the median and were mostly too high, most of all in the magnets Fe and FeSn, at 1.7 and 2.6 times the measured."}, "notes": ["BoltzTraP2 interpolated the bands from 482 irreducible k-points. The sums over the Fermi surface are at 300 K, without spin–orbit coupling. The plasma frequency is Drude's, unscreened. All electrons are taken to have one mean free path λ, which isn't calculated. Correlations that make electrons heavier are left out.", "These are the figures of the magnetic order that is given, and can change much with that order.", "The remaining notes are on the crystal's structure and ground state.", "Without a U, r²SCAN+rVV10 can turn an insulating sulfide or selenide with moments into a metal, as r²SCAN did GaV₄S₈ in our tests, though most such metals had no gap in HSE06 either.", "r²SCAN+rVV10 can give a metal moments that are too large, or that the real one lacks, and can choose the wrong order."], "caution": "Some of these results are doubtful; see the notes after them.", "structure": {"cell": {"a": 12.09, "b": 3.286, "c": 9.897, "beta": 118.33}, "sites": [["Fe", "2a", 0, 0, 0], ["Ta", "4i", 0.3232, 0, 0.7127], ["S", "4i", 0.0055, 0, 0.2309], ["S", "4i", 0.2106, 0, 0.122], ["S", "4i", 0.3361, 0, 0.4581]], "relaxed_in": "r²SCAN+rVV10", "starting_structure": "a calculated one from the Alexandria database"}, "values": {"plasma_frequency_eV": 1.57, "rms_fermi_velocity_1e5_m_per_s": 3.74, "resistivity_times_mean_free_path_1e-16_ohm_m2": 81.6, "lowest_plasma_frequency_eV": 0.26, "highest_plasma_frequency_eV": 2.63, "resistivity_times_mean_free_path_along_best_axis_1e-16_ohm_m2": 29.6, "resistivity_times_mean_free_path_along_worst_axis_1e-16_ohm_m2": null}, "ground_state": {"method": "r²SCAN+rVV10", "program": "dft", "energy_above_hull_meV_per_atom": 53, "magnetic_order": "antiferromagnetic", "kind_of_order_is_decided_in_this_method": false}, "notes_on_the_results": {"notes": ["The plasma frequency is 2.63 eV along b, 0.67 at 10° from the normal to the ab plane and 0.26 at 10° from a, with a root mean square of 1.57. On their own k-mesh, these sums have 0.13 states per eV and atom at the Fermi level.", "The resistivity times λ is 29.6 × 10⁻¹⁶ Ω m² along b, 407 at 10° from the normal to the ab plane and 1700 at 10° from a, with a harmonic mean of 81.6. A product of over 999 isn't given as a value, since it is only rough, and the k-mesh's noise can make it far too low.", "Its free electrons move almost only along one direction. Such a metal often opens a gap by a Peierls distortion, which needs a larger cell or less symmetry than the relaxation allows.", "The remaining notes are on the crystal's structure and ground state.", "The magnetic order is undecided, since the lowest states are too close to rank with confidence."]}, "run_times": {"this_property": ["r²SCAN+rVV10 single point with band energies, 5 runs (18 atoms, 270 k-points, spin-polarised): from 26 s (bands at 64 k-points) to 62 s (bands at 320 k-points) on 16 vCPUs (AMD EPYC), summing to 4.2 min.", "BoltzTraP2, band interpolation and Boltzmann transport, 3 runs (18 atoms, 12 bands): from 4 s (482 irreducible k-points) to 5 s (180 irreducible k-points) on 4 vCPUs (AMD EPYC), summing to 14 s.", "Together these used 69 vCPU-minutes."]}}